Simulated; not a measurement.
{"formula": "C18H19NO", "space_group": "P-1", "property": "orbital make-up of the electronic states", "method": {"name": "r²SCAN+rVV10, with Löwdin's projections of the states", "program": "our DFT code", "known_error": "In our tests on 61 crystals, our DFT code and VASP agreed within 0.05 eV on a centre and 1 point on a share nine times in ten, but another choice of orbitals often changes a share by 10 to 60% of itself, and typically moves a centre by 0.1 eV, or by 0.3 for an early metal's d and 0.7 for a metal's p."}, "notes": ["Our DFT code projects the states on free atoms' orbitals, made orthogonal by Löwdin's method, and our own script averages over energy, so counts and shares are approximate.", "A shell's centre is the mean energy of the middle 80% of its filled states, over all its element's atoms, and its marks are the means around their 10% and 90% points. Its count includes its share of the bonds, so a formally empty shell has one too.", "What a shell has below the lowest energy that is counted, as in the 2s bands of N, O and F, is left out, so its count can be short.", "Energies are from the valence-band top, and states are counted down to −12 eV. A shell may have gaps between its marks, so its centre is a mean and needn't be a level. Weight in a distant band can pull a mark far out, and the centre too.", "The shares of the highest filled and the lowest empty state are means over any states that are degenerate with them. Those within 0.3 eV can differ, since a flatter band nearby can outweigh that state.", "The rest of the states lies in shells that aren't named, such as most elements' outer s, or in no orbital, as between the atoms.", "The remaining notes are on the crystal's structure and ground state.", "In a crystal of molecules, the gap in r²SCAN+rVV10 was typically 35 to 45% narrower than by G₀W₀ in our tests."], "values": {"filled_shells": {"C 2p": {"electrons_per_atom": 2.9, "centre_eV": -4.59, "lower_mark_eV": -8.8, "upper_mark_eV": -1.1}, "H 1s": {"electrons_per_atom": 0.7, "centre_eV": -5.19, "lower_mark_eV": -9.0, "upper_mark_eV": -2.9}, "O 2p": {"electrons_per_atom": 4.5, "centre_eV": -4.58, "lower_mark_eV": -8.7, "upper_mark_eV": -0.8}, "N 2p": {"electrons_per_atom": 3.2, "centre_eV": -4.47, "lower_mark_eV": -8.4, "upper_mark_eV": -0.9}}, "shares_within_0.3_eV_of_the_valence_band_top_percent": {"C 2p": 98, "N 2p": 1, "the rest": 1}, "shares_within_0.3_eV_of_the_conduction_band_bottom_percent": {"C 2p": 93, "H 1s": 1, "the rest": 5}, "shares_of_the_highest_filled_state_percent": {"C 2p": 99, "the rest": 1}, "shares_of_the_lowest_empty_state_percent": {"C 2p": 93, "H 1s": 1, "the rest": 6}}, "structure": {"cell": {"a": 8.052, "b": 10.035, "c": 10.744, "alpha": 64.83, "beta": 72.53, "gamma": 67.79}, "sites": [["C", "2i", 0.0221, 0.1446, 0.3024], ["C", "2i", 0.0389, 0.3764, 0.2896], ["C", "2i", 0.0483, -0.0093, 0.3277], ["C", "2i", 0.0702, 0.0463, 0.7152], ["C", "2i", 0.1024, 0.473, 0.3122], ["C", "2i", 0.1232, 0.2169, 0.3338], ["C", "2i", 0.1135, 0.5836, 0.7868], ["C", "2i", 0.1229, 0.7406, 0.7633], ["C", "2i", 0.2135, 0.932, 0.7806], ["C", "2i", 0.1985, 0.2337, 0.93], ["C", "2i", 0.2413, 0.7777, 0.8048], ["C", "2i", 0.2549, 0.4095, 0.3769], ["C", "2i", 0.2776, 0.1544, 0.3958], ["C", "2i", 0.2865, 0.4662, 0.7543], ["C", "2i", 0.3432, 0.2521, 0.4163], ["C", "2i", 0.3491, 0.3139, 0.8696], ["C", "2i", 0.3893, 0.3466, 0.9833], ["C", "2i", 0.4779, 0.7931, 0.1838], ["H", "2i", 0.0351, 0.5957, 0.2811], ["H", "2i", 0.0534, 0.1661, 0.6933], ["H", "2i", 0.0627, 0.5334, 0.8984], ["H", "2i", 0.0677, 0.3058, 0.9649], ["H", "2i", 0.1557, 0.9006, 0.3827], ["H", "2i", 0.1791, 0.1998, 0.8526], ["H", "2i", 0.235, 0.1304, 1.0206], ["H", "2i", 0.3062, 0.9632, 0.8113], ["H", "2i", 0.2723, 0.4247, 0.0254], ["H", "2i", 0.3054, 0.4831, 0.3968], ["H", "2i", 0.3437, 0.0314, 0.4298], ["H", "2i", 0.3549, 0.6895, 0.8535], ["H", "2i", 0.3646, 0.7432, 0.225], ["H", "2i", 0.4179, 0.619, 0.4521], ["H", "2i", 0.4381, 0.9007, 0.0976], ["H", "2i", 0.4264, 0.2394, 0.0707], ["H", "2i", 0.4641, 0.2067, 0.4633], ["H", "2i", 0.5024, 0.397, 0.9418], ["H", "2i", 0.4988, 0.8205, 0.2651], ["O", "2i", 0.3228, 0.6306, 0.5337], ["N", "2i", 0.3845, 0.4877, 0.6336]], "relaxed_in": "r²SCAN+rVV10", "starting_structure": "a measured one from the Crystallography Open Database"}, "ground_state": {"method": "r²SCAN+rVV10", "program": "our DFT code", "energy_above_hull_meV_per_atom": 177, "magnetic_order": "none"}, "notes_on_the_results": {"notes": ["The remaining notes are on the crystal's structure and ground state.", "Its volume ends 7% smaller than in the measured structure from which it began. The calculation leaves out thermal and zero-point expansion."]}, "run_times": {"this_property": ["Our DFT code, r²SCAN+rVV10 single point with density of states (78 atoms, 36 k-points, 336-point k-mesh for the density of states): 3.9 min on 16 vCPUs (AMD EPYC)."]}}